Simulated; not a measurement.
{"formula": "LaGaF6", "space_group": "Fm-3m", "property": "dielectric response", "method": {"name": "r²SCAN perturbation theory, at 0 K", "program": "dft", "known_error": "In our tests against measurements, in r²SCAN, electronic permittivities of main-group and closed-shell compounds were typically 4% too high (65 crystals), and static ones under 20 were 4% off (85, mostly measured at room temperature)."}, "notes": ["The indices and the reflectance, at normal incidence, hold well below the gap and above the vibrations, and the polarisability is by Clausius and Mossotti's relation.", "Tensors have x along a and y in the plane of a and b, and a Born tensor is that of the atom at its site's listed position, with a row for each direction of the field.", "The listed frequencies are harmonic, at Γ and transverse, with each degenerate set given once, and a negative one is imaginary. Stability away from Γ wasn't calculated.", "The remaining notes are on the crystal's structure and ground state.", "The gap of a halide in r²SCAN is typically 25 to 35% too narrow, by our tests."], "caution": "Some of these results are doubtful; see the notes after them.", "structure": {"cell": {"a": 8.439}, "sites": [["La", "4a", 0, 0, 0], ["Ga", "4b", 0.5, 0.5, 0.5], ["F", "24e", 0.2761, 0, 0]], "relaxed_in": "r²SCAN", "starting_structure": "a calculated one from the Alexandria database"}, "values": {"static_permittivity": 6.23, "electronic_permittivity": 1.98, "ionic_permittivity": 4.24, "refractive_index": 1.41, "principal_refractive_indices": [1.408, 1.408, 1.408], "birefringence": 0.0, "reflectance_below_the_gap": 0.029, "electronic_polarisability_Å3_per_formula_unit": 8.85, "static_permittivity_tensor": [[6.23, 0, 0], [0, 6.23, 0], [0, 0, 6.23]], "electronic_permittivity_tensor": [[1.98, 0, 0], [0, 1.98, 0], [0, 0, 1.98]], "born_charges_e": [{"site": "La", "mean": 3.86}, {"site": "Ga", "mean": 3.37}, {"site": "F", "mean": -1.21, "tensor": [[-2.26, 0, 0], [0, -0.68, 0], [0, 0, -0.68]]}], "infrared_active_frequencies_cm-1": [157, 286, 489], "permittivity_that_each_adds": [3.24, 0.15, 0.86], "other_optical_frequencies_cm-1": [-27, 148, 249, 412, 626], "highest_polar_longitudinal_frequency_cm-1": 599}, "ground_state": {"method": "r²SCAN", "program": "dft", "energy_above_hull_meV_per_atom": 82, "magnetic_order": "none"}, "notes_on_the_results": {"notes": ["Of the 4.24 that the ions add to the mean permittivity, 3.24 comes from the vibration at 157 cm⁻¹ (kinetic energy 57% F and 43% La) and 0.86 from that at 489 cm⁻¹ (87% F and 13% Ga).", "The lowest optical vibration's kinetic energy is 100% F, and the highest one's 100% F.", "The lowest frequency is too near zero to tell whether the crystal would distort, since for such a vibration a real one under 29 cm⁻¹ can't be told from an imaginary one.", "The structure's symmetry forbids piezoelectricity."]}, "run_times": {"this_property": ["r²SCAN DFPT Γ-point phonons, permittivity and Born charges with their ground state (8 atoms, 4×4×4 k-mesh, further k-points of its own for the field's response): 41 s on 4 vCPUs (Intel Xeon)."]}}